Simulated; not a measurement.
{"formula": "SrV7O12", "space_group": "C2/m", "property": "plasma frequency and Fermi velocity", "method": {"name": "r²SCAN+U (U = 1 eV on V)", "program": "The DFT code and BoltzTraP2 26.3.1", "known_error": "In our tests on 28 metals, its plasma frequencies missed the measured ones by 13% in the median and were mostly too high, most of all in the magnets Fe and FeSn, at 1.7 and 2.6 times the measured."}, "notes": ["BoltzTraP2 interpolated the bands from 744 irreducible k-points. The sums over the Fermi surface are at 300 K, without spin–orbit coupling. The plasma frequency is Drude's, unscreened. All electrons are taken to have one mean free path λ, which isn't calculated. Correlations that make electrons heavier are left out.", "These figures depend on the U, and this method can leave a real Mott insulator metallic.", "These are the figures of the magnetic order that is given, and can change much with that order.", "The remaining notes are on the crystal's structure and ground state.", "r²SCAN+U can choose the wrong magnetic order, or give one to a crystal that really has none.", "With a U, an order of the d orbitals can distort a crystal far more than it really does."], "caution": "Some of these results are doubtful; see the notes after them.", "structure": {"cell": {"a": 10.556, "b": 7.486, "c": 7.453, "beta": 134.84}, "sites": [["Sr", "2a", 0, 0, 0], ["V", "2b", 0, 0.5, 0], ["V", "2c", 0, 0, 0.5], ["V", "2d", 0, 0.5, 0.5], ["V", "4e", 0.25, 0.25, 0], ["V", "4f", 0.25, 0.25, 0.5], ["O", "4i", 0.1804, 0, 0.4893], ["O", "4i", 0.1872, 0, 0.8748], ["O", "8j", 0.0079, 0.3111, 0.191], ["O", "8j", 0.1895, 0.3171, 0.6917]], "relaxed_in": "r²SCAN+U (U = 1 eV on V)", "starting_structure": "a guess, made by putting other elements into another crystal's structure, and relaxing or resizing it with learned potentials"}, "values": {"plasma_frequency_eV": 0.78, "rms_fermi_velocity_1e5_m_per_s": 1.23, "resistivity_times_mean_free_path_1e-16_ohm_m2": 111, "lowest_plasma_frequency_eV": 0.38, "highest_plasma_frequency_eV": 1.12, "resistivity_times_mean_free_path_along_best_axis_1e-16_ohm_m2": 60.9, "resistivity_times_mean_free_path_along_worst_axis_1e-16_ohm_m2": 377, "spin_polarisation_of_current_percent": 100}, "ground_state": {"method": "r²SCAN+U", "program": "dft", "energy_above_hull_meV_per_atom": 107, "magnetic_order": "ferromagnetic"}, "notes_on_the_results": {"notes": ["The plasma frequency is 1.12 eV along b, 0.64 at 15° from the normal to the ab plane and 0.38 at 15° from a, with a root mean square of 0.78.", "The resistivity times λ is 60.9 × 10⁻¹⁶ Ω m² along b, 125 at 11° from the normal to the ab plane and 377 at 11° from a, with a harmonic mean of 111.", "The mean plasma frequency is 0.78 eV for the majority spin and 0.00 eV for the minority spin, which add in squares. In these sums the two spins have 0.16 and 0.00 states per eV and atom. With one relaxation time, the current's spin polarisation is 100%, in favour of the majority spin.", "In this method it has few carriers, whose number rests on a slight overlap of the bands, so these figures are only rough.", "The remaining notes are on the crystal's structure and ground state.", "The crystal's relaxation began in space group Im-3 with 20 atoms in the primitive cell, and didn't keep that symmetry.", "The crystal comes out as a metal with its U, which suits insulators: a U favours moments, and an order of charges or orbitals that would open a gap can be missed."]}, "run_times": {"this_property": ["r²SCAN+U single point with band energies, 6 runs (20 atoms, 500 k-points, spin-polarised): from 39 s (bands at 100 k-points) to 80 s (bands at 372 k-points) on 16 vCPUs (AMD EPYC), summing to 5.6 min.", "BoltzTraP2, band interpolation and Boltzmann transport, 3 runs (20 atoms): from 3 s (6 bands, 100 irreducible k-points) to 4 s (7 bands, 744 irreducible k-points) on 4 vCPUs (Intel Xeon), summing to 10 s.", "Together these used 90 vCPU-minutes."]}}